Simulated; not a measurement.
{"formula": "PdSi", "space_group": "Pnma", "property": "lattice thermal conductivity", "of": {"temperature_K": 600}, "method": {"name": "the phonons' Boltzmann equation with three-phonon, four-phonon and isotope scattering but none by electrons, and wave-like tunnelling between branches, on forces from r²SCAN", "program": "The DFT code, phono3py 4.13 and FourPhonon 1.3, with our own scripts for the force constants", "known_error": "In our test on six metals, against the lattice's part in published calculations that have the electrons' scattering, three came within 15% and three were about 2 to 4 times too high, and four carbides and nitrides that we checked for their high values were 4 to 9 times too high."}, "notes": ["The conductivity is a mean over directions, for the perfect lattice as it is at 0 K, whether or not that survives to this temperature.", "The force constants were fitted to the forces in 140 randomly displaced supercells, without the long-range forces of Born charges, which need a gap.", "In r²SCAN the crystal has no gap, or one of under 0.1 eV. Heat that electrons carry, which is most of a good metal's, is left out, and so is their scattering of phonons. In our test, InAs, InSb and black phosphorus, whose calculated gaps are under 0.1 eV, came within 13% of their measured conductivities. Cu, TiC and θ-TaN came within 15% of the lattice's part in published calculations that have that scattering, but W was 4 times as high. Al was about 2 to 3.5 times as high as published even without it.", "The strongest bonds set the cubic forces' share, which says little of a loosely held atom.", "The carriers' medians are weighted by the heat that each mode carries, and that of the free path needn't be the product of the other two. These medians follow whichever modes still carry the heat, so more scattering can raise them.", "Branches are counted from the lowest at each wavevector.", "The phonons' mesh has 1,215 wavevectors, and a listed mode's share of the heat is that of all its equivalent wavevectors together. The modes nearest Γ also stand for the longer waves that the mesh misses, so their shares, and those of the lowest frequencies, depend on the mesh.", "Tunnelling between branches is in the conductivity, and is left out of the shares of the heat and of the medians. Tunnelling isn't calculated again for any figure in grains, with one isotope or without four-phonon scattering.", "The grains' walls are taken to scatter every phonon.", "The heat capacity and the diffusivity too are the vibrations' alone.", "The supercells' electrons are smeared by 0.2 eV, which weakens any anomaly that comes from the Fermi surface.", "Wavevectors q are in the reciprocal axes of the conventional cell."], "values": {"conductivity_W_per_m_K": 3.1, "conductivity_by_axis_W_per_m_K": {"a": 3.2, "b": 2.9, "c": 3.2}, "isotopically_pure_conductivity_W_per_m_K": 3.1, "conductivity_in_100_nm_grains_W_per_m_K": 2.4, "lattice_thermal_diffusivity_mm2_per_s": 1.1, "isochoric_heat_capacity_MJ_per_m3_K": 2.74, "heat_carriers": {"median_free_path_nm": 16, "median_speed_km_per_s": 2.7, "median_lifetime_ps": 5.5, "percent_of_heat_capacity_that_carries_half_the_heat": 1.1}, "frequency_below_which_heat_is_carried_cm-1": {"50%": 63, "90%": 151}, "percent_of_heat_by_frequency_cm-1": {"0 to 50": 37, "50 to 100": 42, "100 to 150": 11, "150 to 200": 5, "200 to 250": 1, "250 to 300": 3, "over 300": 2}, "percent_of_heat_by_branch": {"1": 27, "2": 21, "3": 27, "4": 5, "5": 2, "6": 1, "7 to 24": 17}, "modes_that_carry_the_most_heat": [{"branch": 3, "at": "q = (1/9, 0, 0)", "equivalent_wavevectors": 2, "frequency_cm-1": 38, "speed_km_per_s": 5.6, "lifetime_ps": 29, "percent_of_heat": 3.5}, {"branch": 3, "at": "q = (0, 0, 1/9)", "equivalent_wavevectors": 2, "frequency_cm-1": 34, "speed_km_per_s": 5.6, "lifetime_ps": 32, "percent_of_heat": 3.4}, {"branch": 3, "at": "q = (0, 1/15, 0)", "equivalent_wavevectors": 2, "frequency_cm-1": 30, "speed_km_per_s": 4.6, "lifetime_ps": 41, "percent_of_heat": 3.2}, {"branch": 3, "at": "q = (0, 1/15, 1/9)", "equivalent_wavevectors": 4, "frequency_cm-1": 50, "speed_km_per_s": 5.4, "lifetime_ps": 11, "percent_of_heat": 2.0}, {"branch": 3, "at": "q = (1/9, 0, 1/9)", "equivalent_wavevectors": 4, "frequency_cm-1": 53, "speed_km_per_s": 5.5, "lifetime_ps": 10, "percent_of_heat": 1.9}, {"branch": 3, "at": "q = (1/9, 1/15, 1/9)", "equivalent_wavevectors": 8, "frequency_cm-1": 63, "speed_km_per_s": 5.1, "lifetime_ps": 6.4, "percent_of_heat": 1.9}, {"branch": 1, "at": "q = (1/9, 1/15, 1/9)", "equivalent_wavevectors": 8, "frequency_cm-1": 27, "speed_km_per_s": 2.7, "lifetime_ps": 19, "percent_of_heat": 1.6}, {"branch": 1, "at": "q = (0, 1/15, 1/9)", "equivalent_wavevectors": 4, "frequency_cm-1": 18, "speed_km_per_s": 2.1, "lifetime_ps": 56, "percent_of_heat": 1.5}], "heat_capacity_weighted_anharmonic_linewidth_percent_of_frequency": 3.7, "cubic_forces_at_classical_thermal_displacements_percent_of_harmonic": 27, "four_phonon_percent_of_heat_carrying_phonons_scattering": 15, "tunnelling_percent_of_conductivity": 5}, "structure": {"cell": {"a": 5.582, "b": 3.45, "c": 6.132}, "sites": [["Pd", "4c", 0.0029, 0.25, 0.1912], ["Si", "4c", 0.1761, 0.25, 0.5723]], "relaxed_in": "r²SCAN", "starting_structure": "a measured one from the Crystallography Open Database"}, "ground_state": {"method": "r²SCAN", "program": "dft", "energy_above_hull_meV_per_atom": 2, "magnetic_order": "none"}, "notes_on_the_results": {"notes": ["The conductivity would be 18% higher without four-phonon scattering, and 1% lower in the relaxation-time approximation.", "Our own correction for the longest sound waves, which phono3py's mesh samples poorly, gives 12% of the conductivity.", "A separate calculation of its harmonic spectrum, by frozen waves, found no imaginary mode at its own wavevectors."]}, "run_times": {"this_property": ["Drawing of randomly displaced supercells: 1 s on 4 vCPUs (Intel Xeon).", "r²SCAN single point, 144 runs: from 8 s (24 atoms, 48 k-points) to 1.9 min (40 atoms, 42 k-points) on 16 vCPUs, summing to 72 min.", "phono3py and FourPhonon, phonon Boltzmann transport with three-phonon scattering and randomly sampled four-phonon processes, after a fit of force constants to given forces (8 atoms, 1,215 three-phonon q-points): 4.0 min on 16 vCPUs (AMD EPYC).", "Together these used 20 vCPU-hours."]}}